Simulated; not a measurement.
{"formula": "CoGeOS", "space_group": "P2_1/m", "property": "infrared spectrum", "method": {"name": "r²SCAN+rVV10, from the harmonic vibrations at Γ and the Born charges, with those charges from Berry phases, and with the electronic permittivity in HSE06", "program": "dft", "known_error": "In our tests of r²SCAN on 200 measured infrared and Raman lines of 41 crystals, half of the frequencies were within 1.6% and nine in ten within 7%, soft ones worst, but no intensity was compared with a measurement; none of those tests was on a magnet."}, "notes": ["In our tests HSE06's electronic permittivity was 5% below the measured one in MnO, and 7 to 25% below PBEsol+U's in four oxides.", "By symmetry, the optical modes are 8Ag + 4Bg, seen in Raman spectra alone; and 3Au + 6Bu, seen in infrared spectra alone.", "Only a few kinds of bond are examined in naming a mode's motion, so it may also stretch others.", "The lines are at their harmonic, transverse frequencies, and a negative one is imaginary. Stability away from Γ wasn't calculated. Intensities are areas, averaged over directions and for a mole of the formula as it's written. A relative one has the largest as 100, and is null where symmetry forbids the line. Brackets give the direction of the field that is absorbed. Only the main shares of the kinetic energy are given.", "The remaining notes are on the crystal's structure and ground state.", "Without a U, the gap in r²SCAN+rVV10 of a compound with moments on an open d shell can be several times too narrow.", "r²SCAN+rVV10 can choose the wrong magnetic order, or give one to a crystal that really has none."], "caution": "Some of these results are doubtful; see the notes after them.", "structure": {"cell": {"a": 3.462, "b": 3.342, "c": 11.817, "beta": 92.03}, "sites": [["Co", "2e", 0.2149, 0.25, 0.0698], ["Ge", "2e", 0.7612, 0.25, 0.5921], ["O", "2e", 0.2504, 0.25, 0.5035], ["S", "2e", 0.2606, 0.25, 0.8815]], "relaxed_in": "r²SCAN+rVV10", "starting_structure": "a calculated one from the Open Quantum Materials Database"}, "values": {"infrared_active_lines": 9, "strongest_line_cm-1": null, "as_calculated_for_the_unstable_structure": {"strongest_line_cm-1": 256, "its_intensity_km_per_mol": 566, "total_intensity_km_per_mol": 1722, "highest_polar_longitudinal_frequency_cm-1": 637, "lines": [{"frequency_cm-1": -26, "symmetry": "Au (∥ b)", "relative_intensity": 0, "raman_active": false, "kinetic_energy": "Ge 41%, Co 31%, S 19%"}, {"frequency_cm-1": 29, "symmetry": "Bu (⊥ b)", "relative_intensity": 0, "raman_active": false, "kinetic_energy": "Ge 42%, Co 33%, S 16%"}, {"frequency_cm-1": 45, "symmetry": "Bu (⊥ b)", "relative_intensity": 0, "raman_active": false, "kinetic_energy": "Ge 42%, Co 33%, S 16%"}, {"frequency_cm-1": 93, "symmetry": "Ag", "relative_intensity": null, "raman_active": true, "kinetic_energy": "Co 79%, S 21%"}, {"frequency_cm-1": 106, "symmetry": "Bg", "relative_intensity": null, "raman_active": true, "kinetic_energy": "Co 77%, S 23%"}, {"frequency_cm-1": 139, "symmetry": "Bg", "relative_intensity": null, "raman_active": true, "kinetic_energy": "Ge 100%"}, {"frequency_cm-1": 142, "symmetry": "Ag", "relative_intensity": null, "raman_active": true, "kinetic_energy": "Ge 100%"}, {"frequency_cm-1": 167, "symmetry": "Au (∥ b)", "relative_intensity": 4, "raman_active": false, "kinetic_energy": "S 64%, Co 36%"}, {"frequency_cm-1": 171, "symmetry": "Bu (⊥ b)", "relative_intensity": 24, "raman_active": false, "kinetic_energy": "S 66%, Co 34%"}, {"frequency_cm-1": 178, "symmetry": "Ag", "relative_intensity": null, "raman_active": true, "kinetic_energy": "Co 64%, S 36%"}, {"frequency_cm-1": 201, "symmetry": "Bg", "relative_intensity": null, "raman_active": true, "kinetic_energy": "S 77%, Co 23%"}, {"frequency_cm-1": 207, "symmetry": "Ag", "relative_intensity": null, "raman_active": true, "kinetic_energy": "S 63%, Co 36%"}, {"frequency_cm-1": 256, "symmetry": "Bu (⊥ b)", "relative_intensity": 100, "raman_active": false, "kinetic_energy": "O 82%, Ge 18%", "motion": "stretches Ge–O"}, {"frequency_cm-1": 263, "symmetry": "Au (∥ b)", "relative_intensity": 90, "raman_active": false, "kinetic_energy": "O 82%, Ge 18%", "motion": "stretches Ge–O"}, {"frequency_cm-1": 309, "symmetry": "Ag", "relative_intensity": null, "raman_active": true, "kinetic_energy": "Ge 98%"}, {"frequency_cm-1": 326, "symmetry": "Ag", "relative_intensity": null, "raman_active": true, "kinetic_energy": "S 78%, Co 20%"}, {"frequency_cm-1": 340, "symmetry": "Ag", "relative_intensity": null, "raman_active": true, "kinetic_energy": "O 100%", "motion": "stretches Ge–O"}, {"frequency_cm-1": 343, "symmetry": "Bu (⊥ b)", "relative_intensity": 12, "raman_active": false, "kinetic_energy": "S 65%, Co 34%"}, {"frequency_cm-1": 573, "symmetry": "Bg", "relative_intensity": null, "raman_active": true, "kinetic_energy": "O 100%", "motion": "stretches Ge–O"}, {"frequency_cm-1": 578, "symmetry": "Bu (⊥ b)", "relative_intensity": 74, "raman_active": false, "kinetic_energy": "O 82%, Ge 18%", "motion": "stretches Ge–O"}, {"frequency_cm-1": 610, "symmetry": "Ag", "relative_intensity": null, "raman_active": true, "kinetic_energy": "O 100%", "motion": "stretches Ge–O"}]}}, "ground_state": {"method": "r²SCAN+rVV10", "program": "dft", "energy_above_hull_meV_per_atom": 370, "magnetic_order": "antiferromagnetic"}, "notes_on_the_results": {"notes": ["Those differ slightly, which adds to the error of any difference between the runs, and can by itself fail a check.", "For one entry of the Born tensor of the site S, r²SCAN+rVV10 gives −0.71 e and HSE06 gives −3.39 e. So large a difference is rare in our runs, and either calculation's Born charges may be far off, as may any figure that rests on them.", "The second strongest line, at 263 cm⁻¹, is 90% as strong as the strongest, so a small error could make them change places. No line or strength counts as a value, since the structure is unstable.", "The Born charges, as means over directions and each element's atoms, are 1.02 for Co, 2.59 for Ge, −2.59 for O and −1.01 for S. A line's dipole needn't follow from the mean Born charges, since their principal values run from 0.36 to 1.95 for Co and from −1.94 to −0.39 for S.", "An imaginary frequency means that in r²SCAN+rVV10 the crystal would distort along that vibration. Moving the atoms along the vibration at 26i cm⁻¹ would lower the space group to P2_1.", "The remaining notes are on the crystal's structure and ground state.", "The crystal's relaxation began in space group P4/nmm with 8 atoms in the primitive cell, and didn't keep that symmetry."]}, "run_times": {"this_property": ["r²SCAN+rVV10 finite-difference Γ-point phonons with their ground state (16 atoms, 144 k-points, spin-polarised): 9.9 min on 16 vCPUs (AMD EPYC).", "r²SCAN+rVV10 single point with Berry-phase polarisation, 17 runs (16 atoms, 198 k-points, spin-polarised): 27 to 55 s each on 16 vCPUs (AMD EPYC), summing to 11 min.", "HSE06 single point (16 atoms, 36 k-points, spin-polarised): 80 s on 16 vCPUs (AMD EPYC).", "HSE06 DFPT permittivity and Born charges with their ground state (16 atoms, 36 k-points, further k-points of its own for the field's response, spin-polarised): 9.1 min on 32 vCPUs (AMD EPYC).", "r²SCAN+rVV10 finite-difference Γ-point phonons with their ground state (16 atoms, 560 k-points, spin-polarised): 2.4 h on 16 vCPUs (AMD EPYC).", "Together these used 49 vCPU-hours."]}}